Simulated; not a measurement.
{"formula": "SnGe3Te4", "space_group": "Pmn2_1", "property": "spontaneous polarisation and its reversal", "method": {"name": "r²SCAN+rVV10, with a search for a non-polar structure from which the Berry phase could be followed, at 0 K", "program": "The DFT code, with our own scripts for that search", "known_error": "In our tests on eight crystals a second program repeated the reference's energy within about 4 meV per atom, but those references all had sound paths to their crystals, and lay less than 200 meV per atom above them."}, "notes": ["The reference was relaxed with its symmetry held, and is given with its own axes, origin and order of sites.", "The search went on to far references, which take a large shear, or a shift of over 1.2 Å for some atom or 0.56 Å as a root mean square.", "Of five far references that were found, DFT was given only the two that a learned potential, PET-OMat, chose after relaxing each itself. No value here is the potential's.", "Where a cation has a lone pair, as Pb, Bi and Sn can, r²SCAN can greatly overstate the polar distortion, as it did in PbTiO₃ and Sn₂P₂S₆.", "Spin–orbit coupling, which the path leaves out, may narrow the gap along it, and if it closes the gap the polarisation doesn't hold.", "The remaining notes are on the crystal's structure and ground state.", "Without spin–orbit coupling, a narrow gap in r²SCAN+rVV10 of a compound of Sb, Te, Hg or Tl can be too wide as well as too narrow."], "structure": {"cell": {"a": 12.126, "b": 6.128, "c": 6.145}, "sites": [["Sn", "2a", 0, 0.2387, 0], ["Ge", "2a", 0, 0.7777, 0.4872], ["Ge", "4b", 0.2495, 0.2838, 0.4846], ["Te", "2a", 0, 0.2435, 0.5167], ["Te", "2a", 0, 0.7458, 0.033], ["Te", "4b", 0.2435, 0.7411, 0.5326]], "relaxed_in": "r²SCAN+rVV10", "starting_structure": "a calculated one from the Alexandria database"}, "values": {"spontaneous_polarisation_μC_per_cm2": null, "switching_barrier_upper_bound_meV_per_atom": null, "polar_well_depth_upper_bound_meV_per_atom": 10.5, "ideal_switching_field_upper_bound_MV_per_cm": null, "reference_energy_above_the_crystal_meV_per_atom": 10.5, "reference_structure": {"space_group": "Pmmn", "origin_choice": 2, "cell": {"a": 6.061, "b": 12.104, "c": 6.134}, "sites": [["Sn", "2a", 0.25, 0.25, 0.238], ["Ge", "2b", 0.25, 0.75, 0.2163], ["Ge", "4e", 0.25, 0.0009, 0.7102], ["Te", "2a", 0.25, 0.25, 0.7437], ["Te", "2b", 0.25, 0.75, 0.7578], ["Te", "4e", 0.25, 0.5065, 0.2564]]}}, "ground_state": {"method": "r²SCAN+rVV10", "program": "dft", "energy_above_hull_meV_per_atom": 41, "magnetic_order": "none"}, "notes_on_the_results": {"notes": ["No firm polarisation or barrier is given. The reference is a non-polar structure halfway to the reversed crystal, but it has no gap, or one under 0.15 eV, in r²SCAN+rVV10 (whose gaps are usually too narrow). Followed across the little gap that is left, its path gives a polarisation of 45.4 μC/cm² along −c and a barrier of 11.2 meV per atom, which are too unsure to be given as values. Each atom is taken straight to a nearby place of its kind in the reversed copy, so routes on which a group turns far, and most on which layers slide, aren't tried.", "Another reference, in space group I4/mmm, lies 14.6 meV per atom above the crystal. It gives no polarisation, since it has no gap, or one under 0.15 eV, in r²SCAN+rVV10 (whose gaps are usually too narrow).", "A far one, in space group C2/m, lies 104 meV per atom above the crystal. It gives no polarisation, since it has no gap, or one under 0.15 eV, in r²SCAN+rVV10 (whose gaps are usually too narrow).", "A far one, in space group Pmna, lies 282 meV per atom above the crystal. It gives no polarisation, since it has no gap, or one under 0.15 eV, in r²SCAN+rVV10 (whose gaps are usually too narrow)."]}, "run_times": {"this_property": ["r²SCAN+rVV10 relaxation, 9 runs (16 atoms): from 10 s (100 k-points, 4 steps) to 67 s (50 k-points, 22 steps) on 16 vCPUs (AMD EPYC), summing to 4.2 min.", "r²SCAN+rVV10 single point, 2 runs (16 atoms): 7 s (100 k-points) and 13 s (210 k-points) on 16 vCPUs (AMD EPYC).", "r²SCAN+rVV10 single point, 2 runs: 11 s (8 atoms, 200 k-points) and 21 s (16 atoms, 100 k-points) on 4 vCPUs (AMD EPYC).", "r²SCAN+rVV10 single point with band energies, 9 runs: from 8 s (8 atoms, 5×5×5 k-mesh, bands at 303 k-points) to 27 s (16 atoms, 50 k-points, bands at 168 k-points) on 16 vCPUs (AMD EPYC), summing to 2.4 min.", "r²SCAN+rVV10 single point with band energies, 3 runs (8 atoms, 5×5×5 k-mesh): from 6 s (bands at 18 k-points) to 15 s (bands at 71 k-points) on 4 vCPUs (AMD EPYC), summing to 32 s.", "r²SCAN+rVV10 single point with Berry-phase polarisation, 6 runs (16 atoms, 75 k-points): 3.2 to 4.0 min each on 4 vCPUs (AMD EPYC), summing to 21 min.", "r²SCAN+rVV10 single point with Berry-phase polarisation, 4 runs (16 atoms, 75 k-points): 2.0 to 3.5 min each on 16 vCPUs (AMD EPYC), summing to 11 min.", "The learned potential PET-OMat, screening of polarisation-switching paths (16 atoms, 5 paths): 35 s on 4 vCPUs (AMD EPYC).", "r²SCAN+rVV10 single point with Berry-phase polarisation, stopped by an error, 2 runs (16 atoms, 75 k-points): 1.9 to 2.5 min each on 16 vCPUs (AMD EPYC).", "Together these used 7.5 vCPU-hours."]}}